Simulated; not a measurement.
{"step": "MoHF5* + H* → MoF5* + H2*", "face": "Mo(110)", "about": "Part of a network of reactions for the thermal atomic layer deposition of Mo on itself. The slab was cut from the crystal at rev-vdW-DF2's lattice (a = 3.149 Å), and is 6.7 Å thick, with its lowest 50% of atoms held. In rev-vdW-DF2's tests of this slab with Cl, CO and an adatom, a finer k-mesh than the energies' moved an energy of adsorption by up to 0.03 eV (1.5%), a wider cell (where the site was the same) by 0.02 eV (0.8%), and more held layers by 0.02 eV (0.9%), where the percentages are of those energies' mean size. ", "method": "Plane-wave PAW DFT in our DFT code. rev-vdW-DF2 made the structures and vibrations, from starts that learned potentials proposed, and r²SCAN+rVV10, optB88-vdW and RPBE are single points on those structures. optB88-vdW is close kin to rev-vdW-DF2, so their agreement shows little, and RPBE has no dispersion, so it binds large fragments too weakly. A star marks what is adsorbed. Each fragment is alone in its cell on a clean face, where a film that grows is crowded and rough. Energies are electronic, with no zero-point energy unless they say so. The slab is Mo64, with its lowest 32 atoms held, in a cell of 1.12 nm² by 22.5 Å, with a dipole correction. Its k-mesh is 2×2 shifted for structures and 3×3 for energies, which are extrapolated from a Gaussian smearing of 0.2 eV. Each energy had a search for lower electronic states. rev-vdW-DF2's also tested for a magnet, and the other methods have spin only where it found one. Wavenumbers are with the slab held still, so by the reduced mass the stretch of a bond to one of its atoms is too low, by up to about half where that atom is much the lighter. Reactants and products are each at their lowest found, and apart, from runs that aren't among those timed here. For a metal complex that any cycle doses, a whole silane, H2, O2, O3 and N2O, that is only among the forms in which it lands from the gas. Atoms count as bonded within 1.22 times the sum of their covalent radii plus 0.1 Å, and hollows of different stacking aren't told apart.", "search": "The learned potential PET-MAD began 36 scans and 80 guesses with the bonds half made, and refined the lowest. Another learned potential climbed from 32 copies of the lowest tops. DFT tried 1 of the lowest paths, and a lower one may exist. Moves between sites and conformers are taken to be faster than the step. One calculator jumped between all these structures, which is the likely cause of any warning on its trajectory's energy.", "known_errors": ["Against 15 barriers of small molecules on Ru, Rh, Ir and NiAl, derived from measurements (three are those of functionals that match molecular beams, one of them RPBE), the mean absolute error was 0.41 eV (46% of the mean size) in rev-vdW-DF2, 0.50 (55%) in r²SCAN+rVV10, 0.35 (39%) in optB88-vdW and 0.16 (18%) in RPBE. On average rev-vdW-DF2 put the 7 from the gas 0.56 eV (77%) too low, the 5 splittings on the surface 0.29 eV (31%) too low and the 3 recombinations 0.28 eV (22%) too high. In rev-vdW-DF2, 29 differences between them of over 0.2 eV (0.87 on average) were 58% off, and 86% had the right sign. So rev-vdW-DF2 missed our pass mark (0.2 eV and 25%, with differences under 50% off and 85% right in sign). RPBE met it. Trends between faces are barely tested. No measured case had a halogen, a precursor or a large ligand, or was on Mo or a silicide.", "In all 26 whole reactions that were checked against tabulated enthalpies (of metal halides, carbonyls and RuO₄), all four methods put the way from the gaseous precursor to the film too far uphill, by a mean 1.6 to 1.9 eV a molecule (47% to 57% of the mean size). Their spread doesn't show this error, and how it's shared among the steps is unknown.", "A random 162 steps were searched again on PET-MAD alone, about three times as hard and from another seed. In rev-vdW-DF2 its top was over 0.1 eV lower (about 14% of a typical barrier) in 24, and that much higher in 11. Only 10 of the lower ones were converged saddles that lead to the products, and those were at most 0.5 eV lower.", "As a test of the program alone, VASP made r²SCAN+rVV10 single points on the same structures for 1099 steps of smaller fragments without spin. Its barriers differed from our DFT code's by a mean 0.004 eV (0.6% of their mean size), and by at most 0.03."], "outcome": "On the lowest proposed path DFT couldn't converge this step's saddle, so the barrier is only an estimate, which may be too high or too low. The top is no stationary point: DFT relaxed it with its reacting coordinates held where PET-MAD's path was highest, and with springs on any other bond within the adsorbate that was about to part. ", "reaction_energy_eV": {"rev-vdW-DF2": 0.17, "r²SCAN+rVV10": 0.27, "optB88-vdW": 0.12, "RPBE": 0.06, "range": "0.21 eV, 135% of their mean size (0.15 eV without RPBE)", "signs": "agree"}, "in_rev-vdW-DF2": {"apart": {"MoHF5*": "Mo to 4 Mo; F to 1 Mo (×4); H to 3 Mo", "H*": "H to 3 Mo", "MoF5*": "Mo to 4 Mo; F to 1 Mo (×4)", "H2*": "H to 1 Mo (×2)"}, "at_the_top": {"bonds_to_the_slab_Å": {"Mo1–Mo(s)": [2.62, 2.68, 2.77], "F2–Mo(s)": [2.22], "F3–Mo(s)": [2.06], "F4–Mo(s)": [2.18, 2.26], "F5–Mo(s)": [2.21], "H7–Mo(s)": [1.89], "H8–Mo(s)": [1.88]}, "own_bonds_Å": {"Mo1–F2": 1.98, "Mo1–F3": 2.43, "Mo1–F4": 2.43, "Mo1–F5": 1.99, "Mo1–F6": 1.89, "H7–H8": 0.87}, "bader_charge_e": -2.04, "bader_charges_e": {"Mo1": 1.47, "F2": -0.66, "F3": -0.7, "F4": -0.71, "F5": -0.65, "F6": -0.61, "H7": -0.07, "H8": -0.1}, "work_function_eV": {"clean": 4.84, "with_it": 5.09}, "d_band_centre_of_the_bonded_atoms_when_clean_eV": -0.21, "largest_move_of_a_slab_atom_Å": 0.19, "wavenumbers_cm-1": "520i 127i 33 59 80 97 130 157 188 198 227 239 254 271 279 351 370 422 462 502 597 899 1421 2483", "structure_Å": "Mo1 0.00 0.00 2.14; F2 -1.78 0.86 2.12; F3 0.19 2.42 2.04; F4 -1.71 -1.70 1.81; F5 1.89 0.60 2.29; F6 0.50 -1.50 3.18; H7 0.55 -3.30 1.68; H8 1.24 -3.82 1.79; Mo(s) -0.36 -1.84 0.11; Mo(s) -1.35 0.73 -0.05; Mo(s) 1.52 0.65 0.11; Mo(s) 0.57 3.23 0.19; Mo(s) -3.12 -1.84 0.05; Mo(s) 0.60 -4.32 0.09"}}, "run_times": ["a search for a fragment's poses with the learned potential PET-MAD (71 atoms): 790 s on 16 vCPUs (AMD EPYC).", "a search for a step's saddles with the learned potential PET-MAD (72 atoms): 2,060 s on 16 vCPUs (AMD EPYC).", "rev-vdW-DF2 search for a saddle and its ends in our DFT code, with the learned potential PET-MAD choosing the steps (72 atoms): 716 s on 16 vCPUs (AMD EPYC).", "rev-vdW-DF2 relaxation of a slab in our DFT code (64 atoms): 29 s on 16 vCPUs (AMD EPYC).", "rev-vdW-DF2 single point on a slab in our DFT code, with a search for lower electronic states, 3 runs (64 to 72 atoms): 19 to 1,357 s each on 16 vCPUs (AMD EPYC, Intel Xeon).", "r²SCAN+rVV10 single point on a slab in our DFT code, with a search for lower electronic states, 2 runs (64 to 72 atoms): 123 to 166 s each on 16 vCPUs (AMD EPYC).", "optB88-vdW single point on a slab in our DFT code, with a search for lower electronic states, 2 runs (64 to 72 atoms): 37 to 92 s each on 16 vCPUs (AMD EPYC, Intel Xeon).", "RPBE single point on a slab in our DFT code, with a search for lower electronic states, 2 runs (64 to 72 atoms): 32 to 58 s each on 16 vCPUs (AMD EPYC, Intel Xeon).", "searches for saddles and their ends with a learned potential, and not DFT (72 atoms): 24 s on one shared H100.", "rev-vdW-DF2 force constants of an adsorbate by finite differences in our DFT code, 2 runs (72 atoms): 369 to 411 s each on 16 vCPUs (AMD EPYC, Intel Xeon)."]}